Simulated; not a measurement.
{"formula": "TbFe2Si2", "space_group": "I4/mmm", "property": "surface energy and work function", "of": {"face": "(1 0 1)", "terminations": ["Tb, with Fe at 0.91 Å beneath it as cut", "Fe, with Si at 0.49 Å beneath it as cut"]}, "method": {"name": "r²SCAN on a slab", "program": "our DFT code", "known_error": "In our r²SCAN tests on four faces of Fe and Ni, work functions were 0.25 to 1.0 eV too low, and Fe's mean surface energy matched measurement; other magnets' are untested."}, "notes": ["The slab was started in the crystal's magnetic order, and no other was tried at the face.", "The surface stress is rough: in our test on one face of a metal, it went from 0.8 to 1.9 N/m with the mesh and the thickness.", "The moments are sizes, for each element's outermost atoms, however deep those lie. Each is within a sphere whose radius is about 0.4 of its atom's shortest bond, so a change in that bond at the face changes the value by that alone.", "The cut breaks 18.6 Tb–Fe (3.25 Å), 18.6 Tb–Si (2.99 Å), 9.3 Fe–Fe (2.74 Å) and 9.3 Fe–Si (2.40 Å) bonds per nm², for the two new faces together.", "The slab's two sides differ, so its energy and stress are their means, and any pair of numbers is in the order of the terminations.", "The slab is bare and stoichiometric. A learned potential (PET-OMat) chose its cut and starting positions, from which r²SCAN relaxed it, with its middle held. A reconstruction may have been missed, and no other thickness was tried.", "The remaining notes are on the crystal's structure and ground state.", "Tb is calculated as trivalent, with its 4f electrons held in the core, so their moment and levels are left out. Its PAW file is pslibrary's, regenerated with an added f projector that was set by agreement with VASP.", "r²SCAN can give a metal moments that are too large, or that the real one lacks, and can choose the wrong order."], "structure": {"cell": {"a": 3.87, "c": 10.448}, "sites": [["Tb", "2a", 0, 0, 0], ["Fe", "4d", 0, 0.5, 0.25], ["Si", "4e", 0, 0, 0.3855]], "relaxed_in": "r²SCAN", "starting_structure": "a calculated one from the Materials Project", "slab": {"atoms": 15, "thickness_A": 10.9, "surface_cell": {"a": 3.87, "b": 5.9, "gamma": 109.2}}}, "values": {"mean_surface_energy_J_per_m2": 1.97, "work_function_eV": [2.46, 4.44], "mean_tensile_surface_stress_averaged_over_directions_N_per_m": -0.2, "outer_atoms_move_out_from_slab_middle_A": [{"Tb": -0.2}, {"Fe": -0.4}], "moment_within_spheres_of_topmost_atoms_μB": [{"Fe": 2.56}, {"Fe": 2.53}], "their_moment_within_spheres_in_the_crystal_μB": [{"Fe": 2.61}, {"Fe": 2.61}]}, "ground_state": {"method": "r²SCAN", "program": "our DFT code", "energy_above_hull_meV_per_atom": 0, "magnetic_order_without_4f_moments": "ferromagnetic"}, "notes_on_the_results": {"notes": ["Another cut of this face gives 1.99 J/m²."]}, "run_times": {"this_property": ["The learned potential PET-OMat, first guess at the structure, which DFT may not use (5 atoms): 14 s on 4 vCPUs (AMD EPYC).", "The learned potential PET-OMat, screening and relaxations of candidate slabs, 3 runs (at most 96 atoms): from 30 s (1 face) to 2.2 min (12 faces) on 16 vCPUs (AMD EPYC), summing to 3.4 min.", "Our DFT code, r²SCAN relaxation in a fixed cell, 5 runs (spin-polarised, cell with vacuum): from 35 s (15 atoms, 100 k-points, 5 steps) to 2.1 min (25 atoms, 50 k-points, 6 steps) on 16 vCPUs (AMD EPYC), summing to 7.0 min.", "Our DFT code, r²SCAN single point, 8 runs (spin-polarised): from 25 s (10 atoms, 1,260 k-points) to 2.4 min (30 atoms, 70 k-points, cell with vacuum) on 16 vCPUs (AMD EPYC), summing to 9.6 min.", "Our DFT code, r²SCAN single point, 2 runs (5 atoms, 2,548 k-points, spin-polarised): 53 s to 1.9 min each on 4 vCPUs (AMD EPYC).", "Together these used 5.5 vCPU-hours.", "These runs were for 5 cuts of its faces together."]}}